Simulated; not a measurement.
{"formula": "ZrGa2Al", "space_group": "I-4m2", "property": "relaxed structure and formation energy", "method": {"name": "r²SCAN", "program": "dft", "known_error": "On alloys and other crystals with few anions or none in our tests, it missed measured formation enthalpies by 0.05 eV per atom and volumes by 1.5% on average. Its competing phases and elements may have used one too. Put on one zero, their energies agreed within 0.13 meV per atom in nine of ten, but about one magnetic run in fifty ended in another state."}, "notes": ["A learned potential took the relaxation's first steps, and DFT finished it. No distortion of lower symmetry was looked for, except any that an order of spins or orbitals brings, so the crystal may be unstable against one.", "The hull is built from a list of measured and predicted phases of these elements, in the same method. Most of those were relaxed by a learned potential and then loosely by DFT, which in a few left the potential's cell as it was.", "In our tests the cohesive energies of 22 transition metals missed by 0.4 eV per atom on average, and a compound carries its elements' errors in proportion.", "The states at the Fermi level are averaged over about 0.1 eV.", "A label such as Ga1 counts that element's sites, in the structure's order.", "The formation energy is relative to ω-Zr (lower in r²SCAN than its usual form), α-Ga and fcc Al."], "caution": "Some of these results are doubtful; see the notes after them.", "structure": {"cell": {"a": 3.888, "c": 9.136}, "sites": [["Zr", "2a", 0, 0, 0], ["Ga", "2b", 0, 0, 0.5], ["Ga", "2c", 0, 0.5, 0.25], ["Al", "2d", 0, 0.5, 0.75]], "relaxed_in": "r²SCAN", "before_relaxation": {"source": "a calculated one from the Alexandria database", "space_group": "I-4m2", "cell": {"a": 3.917, "c": 9.182}, "sites": [["Zr", "2a", 0, 0, 0], ["Ga", "2b", 0, 0, 0.5], ["Ga", "2c", 0, 0.5, 0.25], ["Al", "2d", 0, 0.5, 0.75]]}}, "values": {"formation_energy_eV_per_atom": -0.529, "energy_above_hull_meV_per_atom": 28, "cohesive_energy_eV_per_atom": 4.27, "band_gap_eV": 0.0, "states_at_fermi_level_per_eV_per_atom": 0.27, "unenhanced_sommerfeld_coefficient_mJ_per_K2_per_mol_of_atoms": 0.63, "density_g_per_cm3": 6.2, "volume_Å3_per_atom": 17.26, "magnetic_order": "none", "dimensions_of_bonding": 3, "is_polar": false, "nearest_neighbours_Å": {"Ga–Al": 2.75, "Zr–Ga": 2.75}, "neighbours": {"Zr": "8 Ga (4 at 2.75 and 4 at 3.00 Å) and 4 Al at 3.00 Å [cuboctahedron]", "Ga1": "4 Zr at 2.75 Å, 4 Ga at 3.00 Å and 4 Al at 3.00 Å [cuboctahedron]", "Ga2": "4 Al at 2.75 Å, 4 Zr at 3.00 Å and 4 Ga at 3.00 Å [cuboctahedron]", "Al": "8 Ga (4 at 2.75 and 4 at 3.00 Å) and 4 Zr at 3.00 Å [cuboctahedron]"}, "shortest_distances_of_other_pairs_Å": {"Zr–Zr": 3.89, "Al–Al": 3.89}, "lowest_mixture_of_other_formulas": [{"formula": "Zr2Ga3Al3", "space_group": "I4mm", "share_of_atoms": 0.5, "formation_energy_eV_per_atom": -0.548, "structure_is_from": "our own calculations"}, {"formula": "Zr2Ga5Al", "space_group": "I-4m2", "share_of_atoms": 0.5, "formation_energy_eV_per_atom": -0.541, "structure_is_from": "our own calculations"}], "energy_above_that_mixture_meV_per_atom": 16}, "notes_on_the_results": {"notes": ["The crystal lies 28 meV per atom above another structure of this formula, one from our own calculations in space group I4/mmm. That structure has a formation energy of −0.557 eV per atom and 17.0 Å³ per atom, and is listed with 8 atoms in its primitive cell. On its own mesh of k-points, that structure's gap is zero in r²SCAN.", "The relaxed crystal is itself among the listed phases, one from Alexandria.", "No moments survive from a start with parallel spins."]}, "run_times": {"relaxation_and_ground_state": ["The learned potential PET-MAD, first guess at the structure, which DFT may not use (4 atoms): 12 s on 4 vCPUs (Intel Xeon).", "r²SCAN single point, 3 runs (4 atoms): from 7 s (512 k-points, light settings) to 11 s (512 k-points, spin-polarised, light settings) on 4 vCPUs (AMD EPYC), summing to 26 s.", "r²SCAN relaxation (4 atoms, 512 k-points, 5 steps): 13 s on 4 vCPUs (AMD EPYC).", "r²SCAN relaxation (4 atoms, 3,200 k-points, 4 steps): 14 s on 16 vCPUs (AMD EPYC).", "r²SCAN single point with band energies (4 atoms, 600 k-points, bands at 278 k-points): 14 s on 4 vCPUs (AMD EPYC).", "Together these used 8.1 vCPU-minutes."]}}